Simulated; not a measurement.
{"film": "amorphous In–Ga–Zn oxide (In:Ga:Zn = 3:1:2)", "defect": "an oxygen vacancy", "method": "Plane-wave PAW DFT in VASP 6.6.1, with the potentials In_d, Ga_d_GW, Zn, O and H, at 450 eV, in a periodic amorphous cell of about 72 metal atoms, made self-consistent at the one k-point (¼, ¼, ¼). Each run begins with a rough one in PBEsol, which in a charged cell gives a BRMIX warning, as it starts from neutral atoms. Every run is a single point at a structure that r²SCAN relaxed in our DFT code, in a cell that a learned potential had quenched. A defect's structure is a minimum from a search about one site. It needn't be the lowest there, nor its charge the stable one. The cell has one defect for about 100 O, and a uniform background cancels any charge. Its O are matched to the perfect film's by the least movement, which also names any vacant site, and a distance from the defect is from the nearest of that site and its H. r²SCAN and LAK are meta-GGAs, and HSE06 is a screened hybrid. A quadrupole coupling, as NMR sees it, is C_Q = eQV_zz/h, where V_zz is the largest principal value in size of the electric field gradient at the nucleus, with the atoms at rest and no spin. η is that tensor's asymmetry, from 0 to 1, and near 1 the sign of C_Q means little. Q is 2.85783 for ²H, −25.58 for ¹⁷O, 772 for ¹¹⁵In, 107 for ⁷¹Ga and 122 for ⁶⁷Zn, in mb (Pyykkö, Mol. Phys. 116, 1328, 2018), the last good to 8%. The cores are frozen, so their polarisation is left out. The atoms described are any H, any hydroxyl's O, the nearest metal to any H on metal and, where electrons are trapped, the nearby metal or pair of metals whose spheres gain most s electrons in r²SCAN. Beside an H, those must also match the metals that hold the electrons in our DFT code. If that leaves no O or no metal, the most changed one is added, which is that within 4 Å whose 1s level the defect moves most, up or down. In, Ga and Zn count as bonded to O within 2.65, 2.35 and 2.5 Å, and to H within 2.45, 2.2 and 2.25, and H to O within 1.3.", "film's_making": "The film is modelled by 7 cubic, periodic and stoichiometric cells of 168 atoms, with no surface and no hydrogen of their own. A learned potential cooled each from a melt, at 10 K/ps from 1,900 to 700 K, at no pressure. 1 more of this film's cells was dropped for beginning to crystallise. r²SCAN relaxed the cells to zero pressure, though a cube keeps a shear stress of about 1 GPa, and aged them: it put a vacancy (neutral, and +2) or a proton at each O, or a hydride beside each metal atom, relaxed, undid that and relaxed again, and kept any form that was over 0.04 eV lower with no O–O or metal–metal bond. A wider search can still find lower ones. A sputtered or ALD film isn't made so, and its structure may differ.", "known_errors": "Against PySCF's r²SCAN with all electrons in 11 small molecules, the gradients at In, Ga and Zn were on average 10 to 12% too small with the usual potentials, and 2 to 4% with semicore ones, which free the next s and p shells. With either they were about 4% too small at O, and 3% too large at H. In four cells of amorphous InGaZnO₄, semicore potentials raised In's by 10%, Ga's by 9% and Zn's by 4%. No value here is corrected for that. In five defects' cells with the usual potentials, a cutoff of 600 eV or four k-points moved an element's in r²SCAN by under 1% on average. No larger cell was tried, and no second code has repeated a film.", "lab_check": "Against seven measured couplings of Zn, Ga and O in crystalline oxides and hydroxides, r²SCAN's median miss was 20%, which misses our bar of 15%, LAK's 20% and HSE06's 18%. r²SCAN's were 20 to 26% too small at three Ga, 43% at the one Zn, and up to 17% too large at three O. With semicore potentials, which we tried afterwards, its median miss was 18%. We found none at In or H, or in a film.", "series": "Quadrupole couplings: oxygen vacancies in amorphous In–Ga–Zn oxide (In:Ga:Zn = 3:1:2)", "cell": {"name": "cell 6, site 148", "atoms_with_no_defect": "In36 Ga12 Zn24 O96", "side_Å": 12.86, "film's_density_g/cm³": 6.19}, "charge": "+2", "metals_about_the_vacant_site_in_the_perfect_film": "In3Ga", "atoms_within_4_Å_of_the_defect_or_described_below,_by_their_numbers_in_this_cell,_xyz_in_Å": "the vacant site: 0.00 0.00 0.00; O 95: -0.08 1.54 -0.78; Ga 46: -0.67 0.25 -2.06; In 28: 1.61 1.01 1.31; In 5: -1.66 1.68 0.63; In 25: -1.29 -2.03 0.54; O 151: -2.21 -0.26 1.19; O 75: -1.42 -1.38 -1.57; O 166: -0.24 1.51 2.18; O 142: 0.60 -2.82 0.14; O 132: 0.87 -0.12 -2.91; O 136: 3.02 0.49 -0.18; Zn 55: 2.52 -0.11 -1.99; O 99: 2.31 -0.88 2.08; In 7: -1.28 -0.04 3.32; O 117: -0.96 -2.22 2.74; Zn 68: 0.44 3.11 -1.87; In 30: 3.26 -1.77 0.44; O 97: -3.28 1.68 -0.76; O 161: 2.79 -2.10 -1.56; O 94: -2.01 0.99 -3.12; Ga 37: 1.38 -3.29 -1.52", "nuclei": [{"nucleus": "¹⁷O of atom 95", "is": "the most changed O within 4 Å", "neighbours_(and_how_many_O_each_metal_has)": "Ga at 1.90 Å (4 O), Zn at 1.98 Å (4 O), In at 2.13 Å (5 O)", "from_the_defect_Å": 1.72, "in_the_perfect_film": "Zn at 1.87 Å (4 O), Ga at 1.97 Å (5 O), In at 2.13 Å (6 O), In at 2.34 Å (7 O)", "moved_from_there_Å": 1.07, "in_the_perfect_film_in_r²SCAN": {"C_Q_MHz": 2.3, "η": 0.92}, "C_Q_MHz": {"r²SCAN": 2.33, "LAK": 2.18, "HSE06": 2.44}, "η": {"r²SCAN": 0.61, "LAK": 0.71, "HSE06": 0.51}}, {"nucleus": "¹¹⁵In of atom 28", "is": "the most changed metal within 4 Å", "neighbours": "O at 2.07, 2.11, 2.11 and 2.16 Å; nearest metal Zn at 3.16 Å", "from_the_defect_Å": 2.31, "in_the_perfect_film": "O at 2.13, 2.13, 2.17, 2.18 and 2.19 Å; nearest metal Zn at 3.21 Å", "moved_from_there_Å": 0.26, "in_the_perfect_film_in_r²SCAN": {"C_Q_MHz": 212, "η": 0.5}, "C_Q_MHz": {"r²SCAN": 388, "LAK": 383, "HSE06": 408}, "η": {"r²SCAN": 0.65, "LAK": 0.64, "HSE06": 0.67}}], "other_atoms_within_4_Å": {"columns": "the atom (and its neighbours), its distance from the defect in Å, C_Q in MHz in the perfect film in r²SCAN, the same here in r²SCAN, LAK and HSE06, and η here in r²SCAN", "rows": ["Ga 46 (4 O, was 5 O) 2.18 -6.5 -13.8 -13.8 -14.4 0.98", "In 5 (5 O, was 6 O) 2.45 -105 162 160 169 0.62", "In 25 (5 O, was 6 O) 2.46 -182 -167 -165 -174 0.49", "O 151 (In3Zn) 2.52 1.95 2.08 1.96 2.15 0.77", "O 75 (In2Ga, was In3Ga) 2.53 -2.64 4.79 4.46 5.02 0.21", "O 166 (In3Zn) 2.66 -0.93 -1.79 -1.81 -1.85 0.66", "O 142 (In2Ga) 2.89 4.63 3.83 3.52 4.08 0.53", "O 132 (GaZn2) 3.04 4.77 5.01 4.65 5.20 0.15", "O 136 (In3Zn) 3.06 2.45 3.49 3.24 3.59 0.16", "Zn 55 (4 O) 3.21 19.4 19.7 20.0 20.1 0.63", "O 99 (In2Zn2) 3.24 1.52 2.19 2.08 2.34 0.82", "In 7 (6 O) 3.56 -192 193 190 204 0.77", "O 117 (In2Zn2) 3.65 -2.51 2.55 2.38 2.66 0.67", "Zn 68 (4 O) 3.65 -25.6 16.9 17.3 17.2 0.44", "In 30 (5 O) 3.73 218 220 216 231 0.79", "O 97 (In4, was In4Zn) 3.76 -2.10 1.58 1.52 1.63 0.84", "O 161 (InGaZn) 3.82 3.97 4.03 3.70 4.24 0.67", "O 94 (In2GaZn) 3.84 -1.05 -2.16 -2.06 -2.19 0.44", "Ga 37 (4 O) 3.88 20.4 22.5 22.4 23.3 0.26"]}, "run_times": ["r²SCAN ground state, with core levels and field gradients, in VASP, 2 runs (167 to 168 atoms): 373 to 914 s each on 16 vCPUs (Intel Xeon).", "LAK ground state, with core levels and field gradients, in VASP (167 atoms): 799 s on 16 vCPUs (AMD EPYC).", "HSE06 ground state, with core levels and field gradients, in VASP (167 atoms): 4,061 s on 16 vCPUs (AMD EPYC)."]}